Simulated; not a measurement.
{"formula": "Ge5Si11", "space_group": "Cm", "property": "point defect", "of": {"defect": "N on Ge's site", "site": ["Ge", "2a", 0.528, 0, 0.6073]}, "method": {"name": "r²SCAN supercell at one k-point, searched from several starting structures in PBEsol, corrected for its size, and set against HSE06's band edges", "program": "VASP 6.6.1, with our DFT code for the band edges and the permittivity, and pydefect 0.10.1 for the correction"}, "notes": ["N₂ is taken as no richer than at 1000 K and 1 bar, and all else is at 0 K."], "caution": "Some of these results are doubtful; see the notes after them.", "values": {"host_band_gap_eV": 1.05, "stable_charges": [1, 0, -1], "transition_levels": [{"charges": "+1/0", "above_valence_band_eV": 0.09, "below_conduction_band_eV": 0.96}, {"charges": "0/-1", "above_valence_band_eV": 0.72, "below_conduction_band_eV": 0.33}], "formation_energy_with_fermi_level_at_valence_band_top_eV": {"+1": 3.59, "0": 3.68, "-1": 4.4}, "formation_energy_with_fermi_level_in_mid_gap_eV": 3.68, "growth_for_these_energies": {"favours_the_defect": "most", "chemical_potentials_from_elements_at_0_K_eV": {"N": -2.25, "Ge": 0.0}, "in_equilibrium_with": ["the phases into which the crystal would decompose, in its place", "elemental Ge", "elemental Si", "solid Si₃N₄ from the Materials Project"]}, "unpaired_electrons": {"+1": 0, "0": 1, "-1": 0}, "capture_of_a_carrier": {"charge_before": -1, "captures": "hole", "zero_phonon_line_eV": 0.72, "relaxation_energy_eV": 0.24, "mean_phonon_energy_meV": 33, "huang_rhys_factor": 7.1, "classical_barrier_to_nonradiative_capture_eV": 0.24, "emission_peak_if_radiative_eV": 0.48, "emission_width_at_300_K_eV": 0.28}}, "structure": {"cell": {"a": 27.809, "b": 3.895, "c": 13.492, "beta": 113.83}, "sites": [["Ge", "2a", 0, 0, 0], ["Ge", "2a", 0.028, 0, 0.3565], ["Ge", "2a", 0.1241, 0, 0.4375], ["Ge", "2a", 0.4036, 0, 0.1725], ["Ge", "2a", 0.528, 0, 0.6073], ["Ge", "2a", 0.6534, 0, 0.0443], ["Ge", "2a", 0.7478, 0, 0.6263], ["Ge", "2a", 0.7795, 0, 0.4808], ["Ge", "2a", 0.8702, 0, 0.0582], ["Ge", "2a", 0.9038, 0, 0.9169], ["Si", "2a", 0.0295, 0, 0.8557], ["Si", "2a", 0.1222, 0, 0.9321], ["Si", "2a", 0.1537, 0, 0.7935], ["Si", "2a", 0.1549, 0, 0.2944], ["Si", "2a", 0.2475, 0, 0.3697], ["Si", "2a", 0.2467, 0, 0.8731], ["Si", "2a", 0.279, 0, 0.2312], ["Si", "2a", 0.2797, 0, 0.7366], ["Si", "2a", 0.372, 0, 0.3137], ["Si", "2a", 0.3721, 0, 0.8071], ["Si", "2a", 0.4039, 0, 0.6694], ["Si", "2a", 0.497, 0, 0.7498], ["Si", "2a", 0.4976, 0, 0.2463], ["Si", "2a", 0.5304, 0, 0.1109], ["Si", "2a", 0.623, 0, 0.1881], ["Si", "2a", 0.6228, 0, 0.6863], ["Si", "2a", 0.6539, 0, 0.5482], ["Si", "2a", 0.7482, 0, 0.1236], ["Si", "2a", 0.7762, 0, 0.9805], ["Si", "2a", 0.8741, 0, 0.5619], ["Si", "2a", 0.9033, 0, 0.4206], ["Si", "2a", 0.9959, 0, 0.4966]], "relaxed_in": "r²SCAN", "starting_structure": "a calculated one from the Open Quantum Materials Database"}, "ground_state": {"method": "r²SCAN", "program": "our DFT code", "energy_above_hull_meV_per_atom": 7, "magnetic_order": "none"}, "notes_on_the_results": {"notes": ["Charges from +1 to −1 were calculated, in a supercell of 96 atoms whose images lie 11.7 Å apart. There, at one mean-value k-point, away from Γ, VASP relaxed 13 defect structures with PBEsol, and then, with r²SCAN, the best at each charge that the defect held. A relaxation stops, often at its first step in the second functional, once it is predicted to gain under 4 meV more in the first or 8 meV in the second, and that gain is counted. One that runs out of steps may have up to 50 meV left. The size correction (after Kumagai and Oba) uses a static permittivity of 12.6 to 12.7 by axis. Of three sites it is on the one that is lowest at a charge of +1, by 0.01 and 0.10 eV in PBEsol. Its other charges were started only there, and on another site its levels may differ. Of the ten sites that Ge has, only three were calculated.", "Aligned by the mean electrostatic potential, HSE06's valence-band top lies 0.22 eV below r²SCAN's, and its conduction-band bottom 0.11 eV above r²SCAN's, whose gap is 0.72 eV with the supercell's settings. Unless it is said below, a deep level stays put while those edges move, so its depth changes by that edge's shift.", "At a charge of +1, it has 4 Si at 2.03 Å, where Ge had 4 Si at 2.40 Å. At a charge of 0, with one unpaired electron and 55% of the atoms' spin on one Si, it has 3 Si at 1.85 Å, where Ge had 4 Si at 2.40 Å (of which 1 Si is now 3.18 Å away), and lies 0.6 Å off the site. At a charge of −1, it has 3 Si at 1.83 Å, where Ge had 4 Si at 2.40 Å (of which 1 Si is now 3.13 Å away), and lies 0.8 Å off the site.", "These energies put the crystal 7 meV per atom above its competing phases of other formulas, which is within the functional's error, so it is taken as level with them, which narrows the chemical potentials' range or fixes them.", "At a charge of −1 the defect can capture a hole from the valence-band top, which frees 0.72 eV. The atoms then move, by 1.9 amu^½ Å in mass-weighted distance, and give 0.24 eV to phonons, so the emission peaks at 0.48 eV. By the forces that set off that motion, the phonons' mean energy is 33 meV, and so the Huang–Rhys factor is 7.1. That makes the band 0.21 eV wide at half its height in the cold, and 0.28 eV at 300 K. The two states' parabolas cross 0.24 eV up, which is the classical barrier to capture without light. Any error in HSE06's gap passes into these energies. Stiff modes rule the phonons' mean energy, so the Huang–Rhys factor is a lower bound. In our tests in GaN, this method's emission peaks were 0.15 to 0.9 eV too low.", "The level (+1/0) lies inside r²SCAN's own valence band, and would leave the gap if it moved with that edge to HSE06's. The level (+1/0) lies so near the valence-band top that the charge +1 may not be stable. Only the nearest neighbours are listed, so longer bonds may be left out.", "The remaining notes are on the crystal's structure and ground state.", "At its size, the gap in r²SCAN is typically 20 to 40% too narrow, by our tests, and can be under half the real one."], "on_the_method": {"known_error": "Twenty donors' levels were 0.15 eV from measured ones on average, but the seven deeper than 0.1 eV were 0.4 off and the worst 1.4; formation energies were 0.5 eV off for Schottky and Frenkel pairs, nearly all in halides, and a like calculation of neutral oxygen vacancies was 0.8 eV off."}}, "run_times": {"this_property": ["Our DFT code, r²SCAN single point (32 atoms, 20 k-points): 22 s on 4 vCPUs (AMD EPYC).", "Our DFT code, HSE06 single point with band energies (32 atoms, 20 k-points, bands at 3 k-points): 5.2 min on 32 vCPUs (AMD EPYC).", "Our DFT code, r²SCAN single point with band energies (32 atoms, 48 k-points, bands at 4 k-points): 17 s on 16 vCPUs (AMD EPYC).", "Our DFT code, r²SCAN DFPT Γ-point phonons, permittivity and Born charges with their ground state (32 atoms, 80 k-points, further k-points of its own for the field's response): 23 min on 16 vCPUs (AMD EPYC).", "pydefect, finite-size charge corrections, 13 runs: 2 to 3 s each on 4 vCPUs (AMD EPYC), summing to 33 s.", "Its runs, timed or not, include those on the perfect crystal, and any on an element, but not those behind its hull of competing phases."]}}